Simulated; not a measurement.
{"formula": "Cu2GaAlO2(AsO4)2", "space_group": "P2_1", "property": "orbital make-up of the electronic states", "method": {"name": "r²SCAN+U (U = 3 eV on Cu), with Löwdin's projections of the states", "program": "our DFT code", "known_error": "In our tests on eleven compounds of Cr to Ni, VASP's U, which acts on other orbitals than our DFT code's, gave the d states 1 to 9 points more of the valence edge, in one made the lowest empty state another band's, and moved the d states' centre up by up to 0.4 eV and the anion's p down by up to 0.6 in the five where those were compared, while another choice of orbitals often changes a share by 10 to 60% of itself."}, "notes": ["Our DFT code projects the states on free atoms' orbitals, made orthogonal by Löwdin's method, and our own script averages over energy, so counts and shares are approximate.", "A shell's centre is the mean energy of the middle 80% of its filled states, over all its element's atoms, and its marks are the means around their 10% and 90% points. Its count includes its share of the bonds, so a formally empty shell has one too.", "What a shell has below the lowest energy that is counted, as in the 2s bands of N, O and F, is left out, so its count can be short.", "Energies are from the valence-band top, and states are counted down to −12 eV, or −17 for Ga 4s and As 4s. A shell may have gaps between its marks, so its centre is a mean and needn't be a level. Weight in a distant band can pull a mark far out, and the centre too.", "The U lowers the filled states of the shell that it acts on and raises the empty ones, so these figures depend on its size.", "The shares of the highest filled and the lowest empty state are means over any states that are degenerate with them. Those within 0.3 eV can differ, since a flatter band nearby can outweigh that state.", "The rest of the states lies in shells that aren't named, such as most elements' outer s, or in no orbital, as between the atoms. Most metals' empty p shells aren't projected on, so their neighbours' counts and shares take in part of that weight.", "The remaining notes are on the crystal's structure and ground state.", "In our tests on ten oxides and oxychlorides of divalent Cu, the gap in r²SCAN with a U missed measured ones by 0.4 eV on average, and was from 1.0 too narrow to 0.4 too wide.", "r²SCAN+U can choose the wrong magnetic order, or give one to a crystal that really has none."], "caution": "The crystal's structure or ground state is in some doubt; see the notes after the results.", "structure": {"cell": {"a": 5.681, "b": 10.254, "c": 7.366, "beta": 100.21}, "sites": [["Cu", "2a", 0.1614, 0, 0.4639], ["Cu", "2a", 0.3393, 0.28, 0.5402], ["Ga", "2a", 0.1872, 0.8176, 0.1428], ["Al", "2a", 0.3114, 0.4647, 0.8558], ["As", "2a", 0.1722, 0.75, 0.7217], ["As", "2a", 0.3237, 0.5289, 0.2737], ["O", "2a", 0.0174, 0.4223, 0.7605], ["O", "2a", 0.0923, 0.1802, 0.3788], ["O", "2a", 0.1191, 0.8479, 0.8928], ["O", "2a", 0.1249, 0.6469, 0.1942], ["O", "2a", 0.2073, 0.4447, 0.4324], ["O", "2a", 0.2939, 0.8327, 0.5639], ["O", "2a", 0.361, 0.6298, 0.8078], ["O", "2a", 0.3746, 0.4375, 0.0956], ["O", "2a", 0.4114, 0.0992, 0.6273], ["O", "2a", 0.4931, 0.8639, 0.2378]], "relaxed_in": "r²SCAN+U (U = 3 eV on Cu)", "starting_structure": "a calculated one from the Materials Project"}, "values": {"filled_shells": {"Cu 3d": {"electrons_per_atom": 9.2, "centre_eV": -2.84, "lower_mark_eV": -5.0, "upper_mark_eV": -0.9}, "Ga 4s": {"electrons_per_atom": 0.5, "centre_eV": -5.96, "lower_mark_eV": -8.1, "upper_mark_eV": -3.2}, "Ga 4p": {"electrons_per_atom": 0.8, "centre_eV": -3.67, "lower_mark_eV": -6.2, "upper_mark_eV": -1.5}, "Al 3p": {"electrons_per_atom": 0.7, "centre_eV": -3.52, "lower_mark_eV": -6.5, "upper_mark_eV": -1.2}, "As 4s": {"electrons_per_atom": 0.5, "centre_eV": -8.82, "lower_mark_eV": -9.1, "upper_mark_eV": -6.8}, "As 4p": {"electrons_per_atom": 1.2, "centre_eV": -4.92, "lower_mark_eV": -6.3, "upper_mark_eV": -2.4}, "O 2p": {"electrons_per_atom": 5.0, "centre_eV": -2.54, "lower_mark_eV": -6.0, "upper_mark_eV": -0.5}}, "shares_within_0.3_eV_of_the_valence_band_top_percent": {"O 2p": 74, "Cu 3d": 21, "As 4p": 1, "the rest": 4}, "shares_within_0.3_eV_of_the_conduction_band_bottom_percent": {"Cu 3d": 69, "O 2p": 23, "As 4p": 1, "As 4s": 1, "the rest": 5}, "shares_of_the_highest_filled_state_percent": {"O 2p": 75, "Cu 3d": 20, "the rest": 3}, "shares_of_the_lowest_empty_state_percent": {"Cu 3d": 68, "O 2p": 22, "As 4s": 1, "As 4p": 1, "the rest": 6}}, "ground_state": {"method": "r²SCAN+U", "program": "our DFT code", "energy_above_hull_meV_per_atom": 0, "magnetic_order": "antiferromagnetic"}, "notes_on_the_results": {"notes": ["The remaining notes are on the crystal's structure and ground state.", "The electrons with a U may settle in several states, and this is the lowest that a search found in this cell."]}, "run_times": {"this_property": ["Our DFT code, r²SCAN+U single point with density of states (32 atoms, 60 k-points, 480-point k-mesh for the density of states, spin-polarised): 14 min on 16 vCPUs (Intel Xeon)."]}}